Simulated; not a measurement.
{"formula": "YFeO3", "space_group": "R-3c", "property": "effective masses", "method": {"name": "r²SCAN+U without spin–orbit coupling or phonons, as the bare bands' conductivity masses, averaged over each edge's carriers at 300 K", "program": "The DFT code and BoltzTraP2 26.3.1"}, "notes": ["A carrier's mass is the harmonic mean over directions.", "The distance to the next band is the least at one k-point, among the states within 0.1 eV of the edge.", "The moments are held in their order, which a real crystal may have lost at 300 K. Another order, even of nearly the same energy, can halve or double a heavy mass.", "These masses can depend strongly on the U, and with the same U two codes differed by a quarter in one of our tests. Real carriers in such a crystal may hop as small polarons, which are left out.", "Coordinates of k are in the reciprocal axes of the conventional cell.", "The remaining notes are on the crystal's structure and ground state.", "In our tests on oxides, the gap in r²SCAN with a U missed measured ones by 0.5 eV on average, and was about as often too wide as too narrow.", "r²SCAN+U can choose the wrong magnetic order, or give one to a crystal that really has none."], "caution": "Some of these results are doubtful; see the notes after them.", "structure": {"cell": {"a": 5.487, "c": 13.034}, "sites": [["Y", "6a", 0, 0, 0.25], ["Fe", "6b", 0, 0, 0], ["O", "18e", 0.4024, 0, 0.25]], "relaxed_in": "r²SCAN+U (U = 2.5 eV on Fe)", "starting_structure": "a calculated one from the Open Quantum Materials Database"}, "values": {"electron_mass_mₑ": 22, "electron_masses_by_direction_mₑ": {"in the ab plane": 22, "along c": 21}, "electron_density_of_states_mass_mₑ": 27, "effective_density_of_conduction_states_at_300_K_per_cm3": 3.4e+21, "conduction_bottom_at": "Γ", "distance_to_the_next_conduction_band_of_its_spin_eV": 0.06, "hole_mass_mₑ": 1.2, "hole_masses_by_direction_mₑ": {"in the ab plane": 1.2, "along c": 1.1}, "hole_density_of_states_mass_mₑ": 3.2, "effective_density_of_valence_states_at_300_K_per_cm3": 1.4e+20, "valence_top_at": "zone-boundary point k = (0.5, 0, 0.5)", "distance_to_the_next_valence_band_of_its_spin_eV": 0.21}, "ground_state": {"method": "r²SCAN+U", "program": "dft", "energy_above_hull_meV_per_atom": 74, "magnetic_order": "antiferromagnetic"}, "notes_on_the_results": {"notes": ["The conduction band comes within 0.02 eV of its bottom at the zone-boundary point k = (0.5, 0, 0.5) too.", "The remaining notes are on the crystal's structure and ground state.", "The crystal lies 74 meV per atom above another structure of this formula, a measured one (COD 2101386) in space group Pnma."], "on_the_method": {"known_error": "We have no test on magnets or on bands as narrow as its electrons', whose masses depend strongly on the functional and the U, and whose real carriers often hop as small polarons."}}, "run_times": {"this_property": ["r²SCAN+U single point with band energies, 5 runs (10 atoms, 7×7×7 k-mesh, spin-polarised): from 7 s (bands at 289 k-points) to 22 s (bands at 320 k-points) on 16 vCPUs, summing to 84 s.", "BoltzTraP2, band interpolation and Boltzmann transport (10 atoms, 10 bands, 612 irreducible k-points): 12 s on 4 vCPUs (AMD EPYC).", "Together these used 23 vCPU-minutes."]}}